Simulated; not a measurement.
{"formula": "Li2PdO3", "space_group": "C2/m", "property": "electric field gradients and quadrupole couplings", "method": {"name": "r²SCAN", "program": "dft", "known_error": "In our tests on 74 crystals, 83 quadrupole couplings of various elements lay typically 10% from the measured ones, and within 25% four times in five, though small ones can be far off."}, "notes": ["The gradients are for atoms at rest. Vzz is the tensor's principal value of largest size. A coupling is the size of eQVzz/h, for the isotope's tabulated quadrupole moment Q (Stone, IAEA, INDC(NDS)-0833, 2021). A site's number counts its element's sites in the structure's order.", "The remaining notes are on the crystal's structure and ground state.", "In our tests on compounds of Rh, Ir, Pd, Pt or Au with oxygen or a halogen, the gap in r²SCAN was typically 30 to 50% narrower than HSE06's, which may itself be too wide."], "structure": {"cell": {"a": 5.111, "b": 8.839, "c": 5.073, "beta": 109.66}, "sites": [["Li", "2a", 0, 0, 0], ["Li", "2d", 0, 0.5, 0.5], ["Li", "4g", 0, 0.3365, 0], ["Pd", "4h", 0, 0.1667, 0.5], ["O", "4i", 0.2314, 0, 0.7366], ["O", "8j", 0.2484, 0.1738, 0.2661]], "relaxed_in": "r²SCAN", "starting_structure": "a calculated one from the Materials Project"}, "values": {"sites": {"Li1": {"Vzz_1e21_V_per_m2": -0.153, "asymmetry": 0.03, "Vzz_axis": "towards a neighbouring O", "isotope": "7Li", "quadrupole_coupling_size_MHz": 0.148, "highest_NQR_line_MHz": 0.074}, "Li2": {"Vzz_1e21_V_per_m2": -0.018, "asymmetry": 0.72, "Vzz_axis": "at 53° to its shortest bond (to O)", "isotope": "7Li", "quadrupole_coupling_size_MHz": 0.017, "highest_NQR_line_MHz": 0.009}, "Li3": {"Vzz_1e21_V_per_m2": 0.075, "asymmetry": 0.53, "Vzz_axis": "towards a neighbouring O", "isotope": "7Li", "quadrupole_coupling_size_MHz": 0.073, "highest_NQR_line_MHz": 0.038}, "Pd": {"Vzz_1e21_V_per_m2": null}, "O1": {"Vzz_1e21_V_per_m2": -12.9, "asymmetry": 0.26, "isotope": "17O", "quadrupole_coupling_size_MHz": 8.01, "highest_NQR_line_MHz": 2.37}, "O2": {"Vzz_1e21_V_per_m2": -13.4, "asymmetry": 0.27, "isotope": "17O", "quadrupole_coupling_size_MHz": 8.29, "highest_NQR_line_MHz": 2.45}}}, "ground_state": {"method": "r²SCAN", "program": "dft", "energy_above_hull_meV_per_atom": 0, "magnetic_order": "none"}, "notes_on_the_results": {"notes": ["In 10²¹ V/m², Vzz comes out as +0.72 (asymmetry 0.19) at Pd. That isn't given as a value, since it's what is left of large parts that cancel, on which our codes have disagreed."]}, "run_times": {"this_property": ["r²SCAN single point with electric field gradients (12 atoms, 360 k-points): 22 s on 4 vCPUs (Intel Xeon)."]}}